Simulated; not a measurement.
{"formula": "Ti2CrRu", "space_group": "P4/mmm", "property": "Bader charges", "method": {"name": "r²SCAN, with Bader's analysis of the density", "program": "our DFT code", "known_error": "In our tests on over 100 crystals, our DFT code's and VASP's mean charges of an element differed by 0.01 e in the median, and by about 0.3 e at most, in perchlorates, where our DFT code's match a calculation with all the electrons."}, "notes": ["A Bader charge is not an oxidation state: in a salt it's usually smaller, and in an alloy it also counts how the atoms share the space.", "Our own script averages the atoms' charges, and gives any maximum of the density on a bond between two like atoms of a non-metal or metalloid to those atoms.", "Electrons between the atoms, as in an electride, count as an atom's unless the density has a maximum there.", "The remaining notes are on the crystal's structure and ground state.", "r²SCAN puts the magnetic metals Cr, Fe and Co too low in energy beside many of their compounds, so one that has been made can seem unstable, most of all where that element is among its competing phases.", "r²SCAN can give a metal moments that are too large, or that the real one lacks, and can choose the wrong order."], "caution": "The crystal's structure or ground state is in some doubt; see the notes after the results.", "structure": {"cell": {"a": 3.058, "c": 6.197}, "sites": [["Ti", "2g", 0, 0, 0.2531], ["Cr", "1c", 0.5, 0.5, 0], ["Ru", "1d", 0.5, 0.5, 0.5]], "relaxed_in": "r²SCAN", "starting_structure": "a calculated one from the Alexandria database"}, "values": {"mean_charges_e": {"Ti": 1.21, "Cr": -0.8, "Ru": -1.63}, "mean_basin_volumes_Å3": {"Ti": 10.2, "Cr": 17.1, "Ru": 20.5}}, "ground_state": {"method": "r²SCAN", "program": "our DFT code", "energy_above_hull_meV_per_atom": 49, "magnetic_order": "ferromagnetic", "kind_of_order_is_decided_in_this_method": false}, "notes_on_the_results": {"notes": ["The remaining notes are on the crystal's structure and ground state.", "The magnetic order is undecided, since the lowest states are too close to rank with confidence."]}, "run_times": {"this_property": ["Our DFT code, r²SCAN single point with Bader charges (4 atoms, 3,584 k-points, spin-polarised): 80 s on 4 vCPUs (Intel Xeon)."]}}